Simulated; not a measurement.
{"formula": "AgBiFe2O6(O2)", "space_group": "P1", "property": "surface energy and band edges", "of": {"face": "(-1 1 2)", "terminations": ["Ag, with O at 0.20 Å beneath it as cut", "Bi, with O at 0.34 Å beneath it as cut"]}, "method": {"name": "r²SCAN on a slab, with HSE06 for the band edges that are marked so", "program": "dft", "known_error": "Magnets with a gap are untested, and on ten faces of other crystals ionisation energies were on average 0.8 eV too low in r²SCAN and 0.4 eV off in HSE06, and up to 1.7 and 1.1 too low."}, "notes": ["The slab was started in the crystal's magnetic order, and no other was tried at the face.", "The moments are sizes, for each element's outermost atoms, however deep those lie. Each is within a sphere whose radius is about 0.4 of its atom's shortest bond, so a change in that bond at the face changes the value by that alone.", "The cut breaks 6.1 Fe–O (1.87 to 2.35 Å), 3.1 Ag–O (2.31 to 2.34 Å) and 3.1 Bi–O (2.14 Å) bonds per nm², besides 1.5 Ag–O (2.93 Å) and 1.5 Bi–O (3.03 Å) contacts, for the two new faces together.", "The slab's two sides differ, so its energy and stress are their means, and any pair of numbers is in the order of the terminations.", "The slab's atoms weren't shaken in DFT, so any distortion that orders the orbitals at the face may have been missed. In our tests with a U on six faces whose ions have a choice of orbitals, shaking lowered two surface energies, by 12 and 23%.", "The slab is bare and stoichiometric. A learned potential (PET-OMat) chose its cut and starting positions, from which r²SCAN relaxed it, with its middle held. A reconstruction may have been missed.", "The remaining notes are on the crystal's structure and ground state.", "r²SCAN can choose the wrong magnetic order, or give one to a crystal that really has none."], "caution": "Some of these results are doubtful; see the notes after them.", "structure": {"cell": {"a": 4.949, "b": 5.534, "c": 6.195, "alpha": 66.86, "beta": 77.48, "gamma": 86.31}, "sites": [["Ag", "1a", 0, 0, 0], ["Bi", "1a", 0.6567, 0.1891, 0.4503], ["Fe", "1a", 0.101, 0.6838, 0.5975], ["Fe", "1a", 0.5515, 0.5328, 0.8512], ["O", "1a", 0.0246, -0.0121, 0.3723], ["O", "1a", 0.2505, 0.6357, 0.1509], ["O", "1a", 0.2719, 0.3864, 0.7956], ["O", "1a", 0.3644, 0.6327, 0.3226], ["O", "1a", 0.3889, 0.837, 0.656], ["O", "1a", 0.6238, 0.2442, 0.095], ["O", "1a", 0.8383, 0.7452, 0.8366], ["O", "1a", 0.8449, 0.4851, 0.5931]], "relaxed_in": "r²SCAN", "starting_structure": "a calculated one from the Alexandria database", "slab": {"atoms": 96, "thickness_A": 18.6, "surface_cell": {"a": 7.66, "b": 8.74, "gamma": 77.9}}}, "values": {"mean_surface_energy_J_per_m2": 0.48, "ionisation_energy_eV": [5.84, 5.29], "electron_affinity_eV": [5.37, 4.82], "ionisation_energy_hse06_eV": [6.47, 5.61], "electron_affinity_hse06_eV": [5.42, 4.57], "mean_tensile_surface_stress_averaged_over_directions_N_per_m": 0.1, "outer_atoms_move_out_from_slab_middle_A": [{"Ag": -0.41}, {"Bi": -0.37}], "moment_within_spheres_of_topmost_atoms_μB": [{"Fe": 2.59, "O": 0.55}, {"Fe": 2.8, "O": 0.13}], "their_moment_within_spheres_in_the_crystal_μB": [{"Fe": 2.27, "O": 0.28}, {"Fe": 2.93, "O": 0.02}]}, "ground_state": {"method": "r²SCAN", "program": "dft", "energy_above_hull_meV_per_atom": 91, "magnetic_order": "ferrimagnetic"}, "notes_on_the_results": {"notes": ["HSE06 was run on a mesh that is coarse for a slab with no gap, so its band edges are less sure.", "In r²SCAN+U (U = 2.5 eV on Fe) the crystal has a gap of 0.27 eV. Here it's relaxed and cut without the U, which our slabs keep only for closed shells, or for magnets with a clear gap. The slab's d or f electrons may still have settled in other orbitals than the crystal's, which isn't checked directly.", "The values leave out spin–orbit coupling, which takes the crystal's gap from 0.47 to 0.41 eV, and can move both band edges.", "The remaining notes are on the crystal's structure and ground state.", "The crystal's relaxation moved far from the starting structure.", "Started from a learned potential's guess instead, DFT relaxes the crystal into another form, with space group P1 and 12.19 Å³ per atom, which is 6 meV per atom lower, and which the energy above the hull doesn't count.", "Without a U, the gap in r²SCAN of a compound with moments on an open d shell can be several times too narrow."]}, "run_times": {"this_property": ["The learned potential PET-OMat, first guess at the structure, which DFT may not use (12 atoms): 11 s on 4 vCPUs (Intel Xeon).", "The learned potential PET-OMat, screening and relaxations of candidate slabs, 5 runs (at most 96 atoms): from 92 s (1 face) to 5.9 min (13 faces) on 16 vCPUs, summing to 15 min.", "r²SCAN single point, 46 runs (spin-polarised): from 12 s (12 atoms, 200 k-points) to 45 min (120 atoms, 40 k-points, cell with vacuum) on 16 vCPUs, summing to 4.6 h.", "r²SCAN relaxation in a fixed cell, 14 runs (spin-polarised, cell with vacuum): from 2.1 min (36 atoms, 16 k-points, 14 steps) to 15 min (120 atoms, 8 k-points, 18 steps) on 16 vCPUs, summing to 86 min.", "r²SCAN relaxation in a fixed cell (120 atoms, 24 k-points, spin-polarised, cell with vacuum, 7 steps): 8.2 min on 32 vCPUs (AMD EPYC).", "r²SCAN single point with band energies, 6 runs (spin-polarised): from 12 s (12 atoms, 140 k-points, bands at 1 k-point) to 31 min (120 atoms, 40 k-points, bands at 17 k-points, cell with vacuum) on 16 vCPUs, summing to 58 min.", "r²SCAN single point with band energies (12 atoms, 48 k-points, bands at 1 k-point, spin-polarised): 28 s on 4 vCPUs (Intel Xeon).", "HSE06 single point with band energies (12 atoms, 48 k-points, bands at 6 k-points, spin-polarised): 29 s on 16 vCPUs (AMD EPYC).", "HSE06 single point, 4 runs (spin-polarised, cell with vacuum): from 2.9 min (36 atoms, 12 k-points) to 24 min (72 atoms, 6 k-points) on 16 vCPUs, summing to 41 min.", "Together these used 132 vCPU-hours.", "These runs were for 9 cuts of its faces together."]}}